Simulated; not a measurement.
{"formula": "SrCa2BiN", "space_group": "P4/mmm", "property": "self-trapping of a carrier as a small polaron", "of": {"carrier": "electron"}, "method": {"name": "r²SCAN+rVV10 supercell at one k-point, searched from several distortions in PBEsol, with the carrier's self-interaction avoided by taking its energy from an orbital of the distorted, neutral cell and its forces from a run with a twentieth of it", "program": "VASP 6.6.1, with our DFT code for the permittivities", "known_error": "In 34 cases in oxides and halides, of which only three were free holes, it agreed with measurement on whether a carrier traps itself."}, "notes": ["A starting distortion around a single atom was calculated for Ca, and for no other element.", "The values leave out spin–orbit coupling.", "The remaining notes are on the crystal's structure and ground state.", "The ground state's two gaps alone don't show whether spin–orbit coupling has inverted the bands.", "Without spin–orbit coupling, the gap in r²SCAN+rVV10 of a compound of Pb, Bi or Po can be far wider than the real one, as it is in PbTe and Bi₂Te₃.", "With spin–orbit coupling a gap in r²SCAN+rVV10 is usually too narrow, unless the bands are inverted, so it needn't be nearer the real one than the gap without."], "values": {"trapping_energy_eV": 0.0}, "structure": {"cell": {"a": 4.905, "c": 5.155}, "sites": [["Sr", "1a", 0, 0, 0], ["Ca", "2e", 0, 0.5, 0.5], ["Bi", "1c", 0.5, 0.5, 0], ["N", "1b", 0, 0, 0.5]], "relaxed_in": "r²SCAN+rVV10", "starting_structure": "a calculated one from the Alexandria database"}, "ground_state": {"method": "r²SCAN+rVV10", "program": "our DFT code", "energy_above_hull_meV_per_atom": 20, "magnetic_order": "none"}, "notes_on_the_results": {"notes": ["The supercell has 50 atoms, and its images lie 11.1 Å apart. In that cell, at one mean-value k-point, away from Γ, VASP relaxed two starting distortions with PBEsol, in which none bound the electron, and then the likeliest of them with r²SCAN+rVV10. In r²SCAN+rVV10, at that k-point, the undistorted cell's lowest empty orbital is 72% on Ca and 22% on Bi, counting only what lies within spheres about the atoms, which would miss much of it if it is s-like.", "No self-trapped electron was found. From the likeliest starting structure it spread too far to count as localised in both functionals, even when the forces that it exerts on the atoms were artificially increased. So the trapping energy is given as 0. A large polaron, wider than the cell, isn't ruled out."]}, "run_times": {"this_property": ["Our DFT code, r²SCAN single point, 2 runs (5 atoms): 6 s (5×5×5 k-mesh) and 8 s (320 k-points) on 4 vCPUs (AMD EPYC).", "Our DFT code, r²SCAN single point with band energies, 2 runs (5 atoms, 192 k-points): 6 s (bands at 3 k-points) and 10 s (bands at 113 k-points) on 4 vCPUs (AMD EPYC).", "Our DFT code, r²SCAN DFPT permittivity and Born charges with their ground state (5 atoms, 5×5×5 k-mesh): 3.0 min on 4 vCPUs (Intel Xeon).", "Our DFT code, r²SCAN DFPT Γ-point phonons with their ground state (5 atoms, 5×5×5 k-mesh): 9.0 min on 4 vCPUs (Intel Xeon)."]}}